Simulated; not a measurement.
{"material": "amorphous SiO₂/largely crystalline HfO₂ with an oxide layer of 50% Ca and 50% Na", "family": "dipole layers between amorphous silica and largely crystalline hafnia", "design": {"dopant": "Na", "codopant": "Ca", "share": 50}, "added_cations_1e14_per_cm2": {"Ca": 3.63, "Na": 3.63}, "method": "Learned potentials made this structure. NEP89 quenched the two films, and PET-MAD relaxed them, and then, with every mass set to 25 u, melted the middle of the stack at 5000 K, held it at 3200 K for 4.5 ps, cooled it to 1400 K in 9 ps and then to 100 K, and relaxed it. r²SCAN at 500 eV (PAW, Γ point, dipole correction) then relaxed it for up to 12 steps, towards 0.12 eV/Å. Atoms tagged 0 stayed where the potentials put them, and those tagged 2 moved as one body. The undoped stacks' and crystalline oxides' values were calculated beforehand in the DFT code, with the same PAW files. A threshold shift is the vacuum step of a blank, which is the same stack with a layer of HfO₂, less this stack's.", "check_against_measurements": "This method missed its check: for six elements, differences between mean shifts were 0.32 V off, where 0.25 was allowed and predicting no change gives 0.44. That supports a large change's direction, and not its size. The other quantities are unchecked. No measured shift was compared for Ca. No measured shift was compared for Na.", "limits": "There is no silicon channel, gate metal or fixed charge, and the layer was put at the interface by hand. The potentials have no explicit long-range electrostatics. PET-MAD's energies favour large dipoles more than r²SCAN's do, so it probably exaggerates differences between layers. The slab's free faces can set its gap. The melt's height is fixed by an assumed volume for each oxide, which the added thickness mostly repeats.", "note": "This is one small glass. Its step scatters from glass to glass by 0.6 to 1.2 V, depending on the layer, so only the mean of many is a prediction. A state's shares are as the DFT code divides it among the atoms, and another division would give other shares.", "zero_of_the_shifts": "The blank only adds HfO₂ to HfO₂, which should shift nothing, yet its vacuum step lies 0.26 ± 0.05 V from that of the stack with no layer, for an unknown cause. So the zero of these shifts is unsure by about that much, and those from the blank were mostly more negative than the measured ones.", "threshold_shift_of_all_cells_V": {"mean": -1.185, "standard_error": 0.087, "cells": 128, "mean_from_the_stack_with_no_layer": -0.92}, "r2SCAN": {"vacuum_step_hafnia_less_silica_eV": -1.844, "slab_gap_eV": 3.366, "highest_filled_state_shares": {"Si": 0.05, "O": 0.94, "Hf": 0.0, "Ca": 0.01, "Na": 0.0}, "lowest_empty_state_shares": {"Si": 0.0, "O": 0.39, "Hf": 0.61, "Ca": 0.0, "Na": 0.0}, "threshold_shift_V": 0.364, "largest_force_left_eV_per_angstrom": 0.829, "dopants": {"Ca": {"effective_coordination_number": 4.44, "oxygen_bond_angstrom": 2.32, "share_of_its_oxygens_on_Si": 0.53, "share_of_its_oxygens_on_Hf": 0.53}, "Na": {"effective_coordination_number": 3.56, "oxygen_bond_angstrom": 2.288, "share_of_its_oxygens_on_Si": 0.73, "share_of_its_oxygens_on_Hf": 0.53}}, "Si_O_Si_bridges": 41, "oxygens_on_one_Si": 14, "O_O_bonds": 0}, "structure_from_the_learned_potentials": {"cell_angstrom": [10.5, 10.5, 28.0], "elements": "Si O Si O O O O O O Si O O Si O O O Si O O O Si O O O Si O O O O O Si O Si Si Si Si Si Si O O O O O Si Si O O O Si O O Si O Si Si O O Si O Si O O O O Si O O O O O Si O O Hf O O O O O O O O Hf Hf O Hf O O Hf O O O O O O O O O Hf Hf Hf Hf Hf Hf Hf O Hf O O O O O Hf Hf Hf Hf O O O Hf O O O Hf O O O Hf O O O O O Hf Hf O O O O Hf O Hf O O Ca O Ca Na Na Ca O O O Na O Na Ca O", "tags": "00101001100001000111111100000101000011100011011011010110011001000110111021122122111211212121211222121211122111121121221122221122221212211212122111111111111111", "positions_angstrom": [[4.132, 8.754, 5.713], [2.688, 8.373, 5.011], [2.142, 5.539, 13.851], [7.721, 10.191, 6.074], [5.605, 3.714, 15.919], [3.812, 10.216, 6.321], [1.936, 1.716, 5.831], [4.268, 2.792, 9.997], [3.007, 8.674, 11.382], [5.612, 3.394, 6.425], [0.353, 2.418, 7.921], [10.269, 0.332, 6.427], [8.254, 7.881, 8.248], [9.303, 2.902, 10.102], [8.756, 3.938, 7.683], [3.432, 5.638, 8.131], [9.342, 2.672, 8.514], [1.765, 2.73, 14.876], [7.506, 1.687, 15.07], [6.777, 2.738, 10.341], [4.222, 8.808, 10.284], [5.743, 5.223, 9.994], [8.072, 2.536, 12.534], [1.898, 6.513, 10.214], [0.407, 1.832, 6.383], [3.043, 1.366, 8.101], [9.001, 9.326, 8.231], [4.945, 4.82, 6.001], [0.233, 7.231, 5.332], [2.166, 6.866, 12.95], [9.237, 6.753, 5.771], [3.604, 8.08, 9.016], [8.638, 3.799, 6.056], [2.546, 6.866, 8.756], [3.883, 5.871, 6.576], [1.753, 7.31, 5.858], [1.786, 7.592, 11.553], [8.121, 2.068, 10.969], [4.467, 10.418, 9.971], [9.83, 2.774, 5.556], [2.514, 5.866, 5.681], [5.71, 3.415, 8.029], [2.35, 1.267, 10.672], [2.259, 1.374, 12.325], [7.04, 8.724, 5.855], [5.501, 7.896, 10.73], [1.792, 10.496, 12.966], [8.46, 1.379, 8.037], [5.671, 3.615, 9.617], [8.416, 0.533, 10.853], [4.424, 7.41, 6.601], [7.968, 6.976, 16.048], [5.634, 8.903, 5.051], [6.546, 6.604, 10.569], [8.595, 1.774, 13.879], [9.16, 6.843, 7.394], [8.917, 5.226, 5.343], [3.596, 1.301, 9.644], [0.254, 8.016, 11.643], [3.354, 1.25, 6.532], [6.888, 8.104, 7.376], [6.326, 6.712, 16.266], [7.098, 3.296, 5.76], [4.581, 2.198, 6.021], [8.854, 0.055, 7.187], [0.954, 2.395, 12.386], [3.588, 1.955, 13.034], [1.863, 7.658, 7.478], [7.204, 6.236, 11.961], [7.779, 7.166, 9.613], [0.664, 3.171, 13.787], [8.114, 7.74, 5.108], [9.076, 1.657, 22.935], [6.216, 1.68, 16.574], [3.516, 4.734, 13.549], [6.267, 1.655, 22.985], [9.076, 5.16, 22.932], [4.697, 8.319, 14.456], [1.337, 3.406, 21.173], [3.832, 8.656, 22.936], [7.672, 8.902, 19.428], [7.301, 3.013, 17.699], [1.496, 8.566, 17.737], [10.371, 10.404, 22.561], [0.515, 6.891, 17.291], [3.953, 3.176, 18.822], [3.827, 1.662, 22.931], [5.094, 1.529, 18.536], [7.704, 1.657, 21.462], [5.65, 9.988, 16.748], [3.868, 6.905, 20.976], [0.3, 10.203, 17.283], [9.082, 8.658, 22.935], [3.206, 6.853, 17.204], [2.647, 8.378, 19.341], [3.824, 5.16, 22.936], [6.266, 5.155, 22.986], [3.862, 3.413, 20.976], [6.751, 4.838, 17.537], [5.121, 6.906, 22.562], [4.621, 8.288, 16.341], [2.455, 5.158, 21.46], [3.844, 3.222, 14.992], [9.337, 6.756, 18.704], [4.052, 6.712, 18.988], [6.587, 3.407, 21.172], [10.374, 6.906, 22.557], [10.496, 5.112, 18.994], [1.848, 5.564, 15.402], [5.099, 4.936, 18.73], [4.337, 1.422, 15.609], [9.113, 3.405, 20.978], [1.593, 5.169, 17.356], [0.286, 3.126, 19.292], [7.704, 5.157, 21.461], [6.041, 10.009, 18.736], [9.116, 10.405, 20.978], [1.017, 5.157, 22.983], [7.736, 5.498, 19.249], [9.292, 10.156, 18.726], [1.016, 1.656, 22.989], [6.273, 8.658, 22.987], [6.59, 10.406, 21.17], [5.116, 3.407, 22.559], [0.784, 4.745, 13.255], [9.703, 1.566, 19.134], [6.592, 6.908, 21.175], [5.124, 10.405, 22.56], [1.34, 10.407, 21.173], [3.866, 10.403, 20.979], [10.38, 8.487, 19.182], [9.116, 6.908, 20.975], [0.653, 3.331, 17.35], [2.459, 8.658, 21.462], [2.453, 1.657, 21.462], [2.222, 2.085, 19.267], [2.603, 5.051, 19.267], [1.343, 6.908, 21.168], [8.422, 7.269, 14.552], [10.367, 3.405, 22.562], [7.591, 0.443, 17.889], [7.708, 8.657, 21.463], [1.023, 8.655, 22.985], [5.279, 8.154, 18.498], [1.896, 1.341, 16.813], [2.857, 9.442, 16.437], [10.208, 10.228, 11.828], [5.776, 6.524, 13.701], [9.137, 3.198, 16.486], [3.672, 10.235, 14.158], [9.329, 0.386, 13.716], [9.693, 2.94, 14.397], [8.556, 8.046, 17.125], [2.742, 4.132, 11.184], [8.53, 5.553, 16.71], [9.255, 9.457, 15.37], [9.258, 6.469, 12.694], [3.188, 3.591, 17.006]]}, "structure_after_r2SCAN": {"cell_angstrom": [10.5, 10.5, 28.0], "elements": "Si O Si O O O O O O Si O O Si O O O Si O O O Si O O O Si O O O O O Si O Si Si Si Si Si Si O O O O O Si Si O O O Si O O Si O Si Si O O Si O Si O O O O Si O O O O O Si O O Hf O O O O O O O O Hf Hf O Hf O O Hf O O O O O O O O O Hf Hf Hf Hf Hf Hf Hf O Hf O O O O O Hf Hf Hf Hf O O O Hf O O O Hf O O O Hf O O O O O Hf Hf O O O O Hf O Hf O O Ca O Ca Na Na Ca O O O Na O Na Ca O", "tags": "00101001100001000111111100000101000011100011011011010110011001000110111021122122111211212121211222121211122111121121221122221122221212211212122111111111111111", "positions_angstrom": [[4.132, 8.754, 5.713], [2.688, 8.373, 5.011], [2.234, 5.702, 13.89], [7.721, 10.191, 6.074], [5.646, 4.397, 16.219], [3.812, 10.216, 6.321], [1.936, 1.716, 5.831], [4.295, 2.765, 10.001], [2.876, 8.773, 11.317], [5.612, 3.394, 6.425], [0.353, 2.418, 7.921], [10.269, 0.332, 6.427], [8.254, 7.881, 8.248], [9.268, 2.934, 10.093], [8.756, 3.938, 7.683], [3.432, 5.638, 8.131], [9.342, 2.672, 8.514], [1.968, 2.912, 14.996], [7.536, 2.232, 15.153], [6.737, 2.889, 10.487], [4.156, 8.854, 10.295], [5.732, 5.26, 10.067], [8.195, 2.765, 12.586], [1.779, 6.639, 10.171], [0.407, 1.832, 6.383], [3.043, 1.366, 8.101], [9.001, 9.326, 8.231], [4.945, 4.82, 6.001], [0.233, 7.231, 5.332], [2.211, 6.967, 12.928], [9.237, 6.753, 5.771], [3.666, 8.024, 9.038], [8.638, 3.799, 6.056], [2.546, 6.866, 8.756], [3.883, 5.871, 6.576], [1.753, 7.31, 5.858], [1.708, 7.645, 11.526], [8.112, 2.197, 11.041], [4.419, 10.442, 9.96], [9.83, 2.774, 5.556], [2.514, 5.866, 5.681], [5.71, 3.415, 8.029], [2.191, 1.238, 10.555], [2.222, 1.444, 12.195], [7.04, 8.724, 5.855], [5.454, 7.975, 10.844], [1.577, 10.728, 13.026], [8.46, 1.379, 8.037], [5.645, 3.649, 9.601], [8.322, 0.65, 10.979], [4.424, 7.41, 6.601], [7.935, 7.58, 16.167], [5.634, 8.903, 5.051], [6.508, 6.673, 10.615], [8.613, 1.987, 13.966], [9.16, 6.843, 7.394], [8.917, 5.226, 5.343], [3.534, 1.323, 9.651], [0.176, 8.038, 11.787], [3.354, 1.25, 6.532], [6.888, 8.104, 7.376], [6.32, 7.374, 16.498], [7.098, 3.296, 5.76], [4.581, 2.198, 6.021], [8.854, 0.055, 7.187], [1.156, 2.702, 12.423], [3.711, 1.752, 12.7], [1.863, 7.658, 7.478], [7.198, 6.424, 12.026], [7.723, 7.202, 9.617], [0.845, 3.296, 13.888], [8.114, 7.74, 5.108], [9.059, 2.274, 23.108], [6.318, 2.288, 16.71], [3.571, 4.823, 13.606], [6.25, 2.272, 23.158], [9.06, 5.776, 23.106], [4.715, 9.047, 14.623], [1.32, 4.023, 21.346], [3.815, 9.273, 23.109], [7.698, 9.514, 19.586], [7.474, 3.64, 17.785], [1.532, 9.123, 17.882], [10.354, 11.021, 22.735], [0.552, 7.469, 17.284], [4.022, 3.783, 19.079], [3.81, 2.279, 23.104], [5.169, 2.173, 18.739], [7.688, 2.274, 21.635], [5.682, 10.632, 16.936], [3.851, 7.522, 21.149], [0.314, 10.739, 17.405], [9.066, 9.275, 23.109], [3.217, 7.473, 17.369], [2.631, 8.955, 19.518], [3.807, 5.777, 23.11], [6.249, 5.772, 23.159], [3.845, 4.03, 21.149], [6.801, 5.429, 17.717], [5.104, 7.523, 22.735], [4.679, 8.928, 16.485], [2.439, 5.774, 21.633], [3.85, 3.977, 15.439], [9.33, 7.35, 18.812], [4.069, 7.335, 19.159], [6.57, 4.024, 21.346], [10.357, 7.523, 22.73], [10.546, 5.771, 19.127], [2.284, 5.786, 15.516], [5.129, 5.535, 18.923], [4.468, 2.14, 15.702], [9.096, 4.022, 21.152], [1.636, 5.782, 17.522], [0.299, 3.755, 19.432], [7.687, 5.774, 21.635], [6.078, 10.63, 18.917], [9.099, 11.022, 21.151], [1.001, 5.774, 23.156], [7.765, 6.119, 19.425], [9.322, 10.746, 18.852], [1.0, 2.272, 23.162], [6.256, 9.275, 23.16], [6.574, 11.022, 21.343], [5.1, 4.024, 22.733], [0.778, 4.941, 13.618], [9.874, 2.107, 19.285], [6.575, 7.525, 21.348], [5.107, 11.022, 22.733], [1.323, 11.024, 21.347], [3.85, 11.02, 21.152], [10.396, 9.044, 19.293], [9.1, 7.525, 21.149], [0.638, 3.973, 17.481], [2.442, 9.275, 21.635], [2.436, 2.274, 21.636], [2.233, 2.717, 19.463], [2.61, 5.693, 19.444], [1.326, 7.525, 21.341], [8.36, 7.774, 14.635], [10.35, 4.022, 22.735], [7.631, 1.08, 18.08], [7.692, 9.274, 21.636], [1.007, 9.272, 23.158], [5.258, 8.812, 18.713], [1.866, 1.917, 17.092], [2.887, 10.079, 16.653], [10.068, 10.244, 11.96], [6.222, 8.072, 13.288], [9.203, 3.883, 16.37], [3.461, 10.875, 14.423], [9.039, 0.482, 13.809], [9.897, 2.919, 14.492], [8.591, 8.644, 17.223], [4.695, 3.555, 12.229], [8.533, 6.165, 16.831], [9.659, 9.757, 15.482], [9.199, 6.584, 12.901], [3.153, 4.15, 17.338]]}, "run_times": ["melt and quench of 2 cells with the learned potential PET-MAD, 64 runs (158 atoms): 2,185 to 5,118 s each on 4 vCPUs (AMD EPYC, Intel Xeon).", "r²SCAN relaxation, 128 runs (158 atoms): 114 to 1,376 s each on 16 vCPUs (AMD EPYC, Intel Xeon).", "HSE06 single point, 4 runs (158 atoms): 381 to 628 s each on 16 vCPUs (AMD EPYC)."]}